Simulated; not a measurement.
{"formula": "MnPd3Pt3", "space_group": "R-3", "property": "Bader charges", "method": {"name": "r²SCAN, with Bader's analysis of the density", "program": "our DFT code", "known_error": "In our tests on over 100 crystals, our DFT code's and VASP's mean charges of an element differed by 0.01 e in the median, and by about 0.3 e at most, in perchlorates, where our DFT code's match a calculation with all the electrons."}, "notes": ["A Bader charge is not an oxidation state: in a salt it's usually smaller, and in an alloy it also counts how the atoms share the space.", "Our own script averages the atoms' charges, and gives any maximum of the density on a bond between two like atoms of a non-metal or metalloid to those atoms.", "Electrons between the atoms, as in an electride, count as an atom's unless the density has a maximum there.", "The values leave out spin–orbit coupling.", "The remaining notes are on the crystal's structure and ground state.", "r²SCAN can give a metal moments that are too large, or that the real one lacks, and can choose the wrong order."], "structure": {"cell": {"a": 7.326, "c": 13.553}, "sites": [["Mn", "6c", 0, 0, 0.2478], ["Pd", "18f", 0.0487, 0.2388, 0.4167], ["Pt", "18f", 0.0508, 0.2413, 0.9169]], "relaxed_in": "r²SCAN", "starting_structure": "a calculated one from the Alexandria database"}, "values": {"mean_charges_e": {"Mn": 1.06, "Pd": -0.06, "Pt": -0.3}, "mean_basin_volumes_Å3": {"Mn": 10.2, "Pd": 14.8, "Pt": 16.8}}, "ground_state": {"method": "r²SCAN", "program": "our DFT code", "energy_above_hull_meV_per_atom": 35, "magnetic_order": "antiferromagnetic"}, "run_times": {"this_property": ["Our DFT code, r²SCAN single point with Bader charges (28 atoms, 224 k-points, spin-polarised): 4.0 min on 16 vCPUs (AMD EPYC)."]}}